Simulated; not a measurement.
{"formula": "Ca2BiIrO6", "space_group": "R-3", "property": "refractive index and optical absorption", "method": {"name": "r²SCAN by independent particles, moved to HSE06's gap, without excitons, local fields, phonons or spin–orbit coupling", "program": "dft", "known_error": "In our test on PbTe, whose gap spin–orbit coupling nearly closes, this method falsely made it a solar cell of 28% efficiency."}, "notes": ["Spin–orbit coupling, which is left out, may change the gap and this spectrum.", "The onsets share the error of HSE06's gap. In our one test on a magnet of a 4d or 5d metal HSE06's gap was about 2 eV wider than the measured one, and in 44 magnetic insulators of 3d metals it missed by 0.7 eV on average.", "The remaining notes are on the crystal's structure and ground state.", "The magnetic orders were compared without spin–orbit coupling, which is strong on Ir, and can change which is lowest.", "r²SCAN can choose the wrong magnetic order, or give one to a crystal that really has none."], "caution": "Some of these results are doubtful; see the notes after them.", "values": {"refractive_index_at_long_wavelengths": 3.4, "electronic_permittivity": 11.6, "refractive_index_at_589_nm": 2.12, "refractive_index_at_589_nm_by_polarisation": {"across c": 2.13, "along c": 2.1}, "birefringence_at_long_wavelengths": 0.359, "birefringence_at_589_nm": 0.03, "abbe_number": null, "onset_of_direct_absorption_at_1_per_μm_eV": 1.33, "onset_above_band_gap_eV": 0.13, "onset_of_direct_absorption_at_10_per_μm_eV": 1.33, "direct_absorption_at_589_nm_per_μm": 59, "efficiency_of_an_ideal_solar_cell_0.5_μm_thick_by_direct_absorption_percent": 29.1}, "structure": {"cell": {"a": 5.881, "c": 13.542}, "sites": [["Ca", "6c", 0, 0, 0.2749], ["Bi", "3a", 0, 0, 0], ["Ir", "3b", 0, 0, 0.5], ["O", "18f", 0.0329, 0.2898, 0.584]], "relaxed_in": "r²SCAN", "starting_structure": "a calculated one, made by putting other elements into a structure from the Materials Project or the Crystallography Open Database and relaxing it with the learned potential PET-OMat"}, "ground_state": {"method": "r²SCAN", "program": "dft", "energy_above_hull_meV_per_atom": 100, "magnetic_order": "antiferromagnetic"}, "notes_on_the_results": {"notes": ["Spin–orbit coupling takes much of r²SCAN's gap, so this spectrum, which lacks it, may be far from the real one.", "Every transition is moved up by 1.03 eV, which makes the least direct gap 1.33 eV, as in HSE06. The band gap in HSE06 is 1.19 eV, and without phonons nothing is absorbed between the two.", "The transition across r²SCAN's least direct gap is weak: its Kane energy 2|p|²/m is 0.11 eV, as a mean over polarisations (0.17 across c and 0.00 along c). No transition at that point up to 3.0 eV higher has a mean Kane energy of 1 eV. But absorption is strong just above that gap, so the transition across the least direct gap doesn't describe the edge.", "Up to 8 eV, the mean ε₂, smoothed by 0.1 eV, has peaks of 21 at 1.4 eV, 18 at 1.8 eV, 4.8 at 3.9 eV and 6.0 at 6.7 eV.", "Light of 589 nm lies above the direct gap, so the index there is the real part of a complex one, which we haven't tested and which can change fast with the wavelength. The mean index doesn't rise from 656 nm to 486, where it is 3.56 and 0.83, so it has no Abbe number.", "Sunlight (AM1.5G) offers 40.2 mA/cm² above the band gap of 1.19 eV, of which a film 500 nm thick on a mirror, with no reflection at its front, absorbs 35.3 by direct transitions. With only the radiative loss of a perfect absorber with that gap, a film's efficiency would be 29.1%. That is as uncertain as the absorption near the edge.", "The shift exceeds the gap that it corrects, so the strength of the absorption near the edge is uncertain. Where that absorption is strong, the index is uncertain too, even at long wavelengths. In a magnet one shift for all transitions is crude, and those within an ion's own shell, which colour many such crystals, are missing. With Bi, spin–orbit coupling could lower the edge by anything from almost nothing to about 1.2 eV, and no value from this spectrum is corrected for that. If p, d or f levels of Bi and Ir form a band edge, spin–orbit coupling mixes them, which can brighten a weak or forbidden transition, though not one that parity forbids.", "HSE06 can hold up moments and open a false gap in a compound of a 4d or 5d metal that is really a metal, as many ruthenates and molybdates are.", "The remaining notes are on the crystal's structure and ground state.", "The Ir ions lie on a symmetry axis and, by a rough count from the net moment, may have their d level partly filled. Uniform strains that split it led to no clearly lower state, but no run started from a Jahn–Teller distortion that alternates from ion to ion. So r²SCAN could have missed a gap that needs such a distortion, or an order of the orbitals or charges.", "Without a U, the gap in r²SCAN of a compound with moments on an open d shell can be several times too narrow.", "Spin–orbit coupling takes the ground state's largest spin moment from 0.77 to 0.53 μB."]}, "run_times": {"this_property": ["HSE06 single point with band energies (20 atoms, 32 k-points, bands at 3 k-points, spin-polarised): 62 s on 16 vCPUs (AMD EPYC).", "r²SCAN single point with independent-particle optics (20 atoms, 392 k-points, 177 bands, k·p interpolation between the k-points, spin-polarised): 83 s on 16 vCPUs (AMD EPYC).", "r²SCAN single point with independent-particle optics (20 atoms, 392 k-points, 1 k-point for the optics, 54 empty bands, spin-polarised): 35 s on 16 vCPUs (AMD EPYC).", "Together these used 48 vCPU-minutes."]}}